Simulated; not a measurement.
{"formula": "Ba2Ti2O5", "space_group": "Pmmm", "property": "band gap", "method": {"name": "HSE06, without phonons or spin–orbit coupling", "program": "dft", "known_error": "In our tests HSE06 left no gap in two magnets that are measured to have one of about 1 eV or more."}, "notes": ["The calculation keeps the crystal's symmetry, so it could miss a gap that needs orbitals or charges to order, or atoms to pair.", "The remaining notes are on the crystal's structure and ground state.", "r²SCAN+U can choose the wrong magnetic order, or give one to a crystal that really has none."], "caution": "Some of these results are doubtful; see the notes after them.", "values": {"band_gap_eV": 0.0, "sizes_of_the_largest_moments_within_atomic_spheres_μB": {"Ti": 0.15}}, "structure": {"cell": {"a": 4.008, "b": 4.04, "c": 8.001}, "sites": [["Ba", "2q", 0, 0, 0.2426], ["Ti", "1f", 0.5, 0.5, 0], ["Ti", "1h", 0.5, 0.5, 0.5], ["O", "1b", 0.5, 0, 0], ["O", "1e", 0, 0.5, 0], ["O", "1g", 0, 0.5, 0.5], ["O", "2t", 0.5, 0.5, 0.2534]], "relaxed_in": "r²SCAN+U (U = 1.4 eV on Ti)", "starting_structure": "a calculated one from the Open Quantum Materials Database"}, "ground_state": {"method": "r²SCAN+U", "program": "dft", "energy_above_hull_meV_per_atom": 34, "band_gap_eV": 0.0, "magnetic_order": "ferromagnetic", "kind_of_order_is_decided_in_this_method": false}, "notes_on_the_results": {"notes": ["Neither spin has a gap at the Fermi level in HSE06.", "HSE06's run for the gap ends with other moments than the ground state's: the net moment per formula unit goes from 0.53 to 0.21 μB.", "The remaining notes are on the crystal's structure and ground state.", "The lowest calculated mixture of competing phases rests on the fitted energy of Ti, with which that metal's compounds are usually off by 0.1 eV for each of its atoms, and seldom by over 0.3. Alloys and other metal-rich compounds of Ti are left out in r²SCAN+U, and one of them might lower the mixture.", "The magnetic order is undecided, since the lowest states are too close to rank with confidence.", "The crystal comes out as a metal with its U, which suits insulators: a U favours moments, and an order of charges or orbitals that would open a gap can be missed."]}, "run_times": {"this_property": ["HSE06 single point with band energies, 2 runs (9 atoms, 128 k-points, bands at 4 k-points, spin-polarised): 42 to 59 s each on 16 vCPUs (AMD EPYC).", "PBEsol+U single point, 2 runs (9 atoms, 18 k-points, spin-polarised): 8 s each on 4 vCPUs (AMD EPYC).", "PBEsol+U search for the lowest filling of the orbitals (9 atoms, 18 k-points, spin-polarised, light settings): 25 s on 4 vCPUs (AMD EPYC).", "Together these used 30 vCPU-minutes."]}}